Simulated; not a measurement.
{"formula": "Ba2MnV2O8(OH)", "space_group": "P2_1/m", "property": "relaxed structure and formation energy", "method": {"name": "r²SCAN+U (U = 1.7 eV on Mn and 1 eV on V)", "program": "dft", "known_error": "On oxides and halides with a U in our tests, it missed measured formation enthalpies by 0.03 eV per atom and volumes by 1% on average. Its competing phases and elements may have used any of our builds. Put on one zero, their energies agreed within 0.13 meV per atom in nine of ten, but about one magnetic run in fifty ended in another state."}, "notes": ["A learned potential took the relaxation's first steps, and DFT finished it. No distortion of lower symmetry was looked for, except any that an order of spins or orbitals brings, so the crystal may be unstable against one.", "The hull is built from a list of measured and predicted phases of these elements, in the same method. Most of those were relaxed by a learned potential and then loosely by DFT, which in a few left the potential's cell as it was.", "The energies of the metals with a U, and of O₂, F₂ and Cl₂, each have a shift that is fitted to measured formation enthalpies.", "A label such as Ba1 counts that element's sites, in the structure's order.", "The formation energy is relative to bcc Ba, Mn's fitted energy, V's fitted energy, O₂'s fitted energy and H₂ molecules.", "Our list of phases has no other structure of this formula, so none was compared.", "In our tests on oxides, the gap in r²SCAN with a U missed measured ones by 0.5 eV on average, and was about as often too wide as too narrow.", "r²SCAN+U can choose the wrong magnetic order, or give one to a crystal that really has none."], "caution": "Some of these results are doubtful; see the notes after them.", "structure": {"cell": {"a": 7.884, "b": 6.213, "c": 9.057, "beta": 112.2}, "sites": [["Ba", "2e", 0.2661, 0.25, 0.7584], ["Ba", "2e", 0.6764, 0.25, 0.5895], ["Mn", "2a", 0, 0, 0], ["V", "2e", 0.0489, 0.25, 0.3311], ["V", "2e", 0.4487, 0.25, 0.1736], ["O", "2e", 0.2142, 0.25, 0.0504], ["O", "2e", 0.2686, 0.25, 0.4528], ["O", "2e", 0.5699, 0.25, 0.054], ["O", "2e", 0.8368, 0.25, 0.9389], ["O", "2e", 0.9273, 0.25, 0.4469], ["O", "4f", 0.0059, 0.0132, 0.2145], ["O", "4f", 0.4947, 0.5307, 0.7048], ["H", "2e", 0.7422, 0.25, 0.9877]], "relaxed_in": "r²SCAN+U (U = 1.7 eV on Mn and 1 eV on V)", "before_relaxation": {"source": "a measured one from the Crystallography Open Database", "space_group": "P2_1/m", "cell": {"a": 7.871, "b": 6.184, "c": 9.059, "beta": 112.33}, "sites": [["Ba", "2e", 0.265, 0.25, 0.7602], ["Ba", "2e", 0.6799, 0.25, 0.5926], ["Mn", "2a", 0, 0, 0], ["V", "2e", 0.0479, 0.25, 0.331], ["V", "2e", 0.4484, 0.25, 0.1754], ["O", "2e", 0.212, 0.25, 0.051], ["O", "2e", 0.2669, 0.25, 0.4533], ["O", "2e", 0.5678, 0.25, 0.056], ["O", "2e", 0.8361, 0.25, 0.9369], ["O", "2e", 0.9261, 0.25, 0.4452], ["O", "4f", 0.006, 0.011, 0.2149], ["O", "4f", 0.4943, 0.5301, 0.7035], ["H", "2e", 0.754, 0.25, 0.981]]}}, "values": {"formation_energy_eV_per_atom": -2.639, "energy_above_hull_meV_per_atom": 0, "band_gap_eV": 1.0, "gap_is_direct": false, "least_direct_gap_eV": 1.01, "density_g_per_cm3": 4.66, "volume_Å3_per_atom": 13.69, "magnetic_order": "ferromagnetic", "kind_of_order_is_decided_in_this_method": false, "net_moment_μB_per_formula_unit": 4.0, "dimensions_of_bonding": 3, "is_polar": false, "nearest_neighbours_Å": {"O–H": 1.0, "V–O": 1.67, "Mn–O": 1.93, "Ba–O": 2.68}, "neighbours": {"Ba1": "8 O at 2.68 to 3.07 Å [4 more O at 3.54 to 3.65 Å]", "Ba2": "11 O at 2.71 to 3.18 Å", "Mn": "6 O (2 at 1.93, 2 at 1.96 and 2 at 2.21 Å) [MnO₆ octahedron, uneven bonds, angles 83 to 97°]", "V1 and V2": "4 O at 1.67 to 1.77 Å [VO₄ tetrahedron, angles 106 to 113°]", "O1": "1 V at 1.76 Å, 2 Mn at 2.21 Å and 1 Ba at 2.83 Å", "O2": "1 V at 1.67 Å and 4 Ba (1 at 2.78, 1 at 2.98 and 2 at 3.18 Å)", "O3": "1 H at 1.68 Å (bonded to another atom), 1 V at 1.69 Å and 1 Ba at 2.84 Å", "O4": "1 H at 1.00 Å, 2 Mn at 1.96 Å (Mn–O–Mn 105°) and 1 Ba at 2.93 Å", "O5": "1 V at 1.67 Å and 2 Ba at 2.74 and 3.07 Å", "O6": "1 V at 1.77 Å, 1 Mn at 1.93 Å (V–O–Mn 124°) and 2 Ba at 2.78 and 2.96 Å", "O7": "1 V at 1.70 Å and 3 Ba (1 at 2.68, 1 at 2.71 and 1 at 2.84 Å)", "H": "1 O at 1.00 Å, facing 1 O at 1.68 Å (O–H···O 175°)"}, "shortest_distances_of_other_pairs_Å": {"Mn–Mn": 3.11, "Mn–V": 3.27, "Ba–V": 3.48, "Ba–Mn": 3.88, "V–V": 3.92}, "lowest_mixture_of_other_formulas": [{"formula": "Ba2V2O7", "space_group": "P-1", "share_of_atoms": 0.733, "formation_energy_eV_per_atom": -2.956, "structure_is_from": "the Materials Project"}, {"formula": "MnO(OH)", "space_group": "P2_1/c", "share_of_atoms": 0.267, "formation_energy_eV_per_atom": -1.69, "structure_is_from": "the Materials Project"}], "energy_above_that_mixture_meV_per_atom": -21}, "measured": ["Measured at an unlisted temperature: a = 7.871 Å, b = 6.184 Å, c = 9.059 Å and β = 112.33° (Sanjeewa et al., Inorganic Chemistry, 2015; COD 4343622). The relaxed volume is 0.7% larger. In the measured cell, the relaxed fractional coordinates put every atom but H within 0.04 Å of its measured place, and every H within 0.13 Å. A measured place of H is often rough, above all where it was found with X-rays, which hardly see H and put it too near the atom that it is bonded to.", "Measured: volume 13.60 Å³/atom (293 K, diffraction)."], "notes_on_the_results": {"notes": ["Through its 8 O, Ba1 shares faces with 2 Ba, edges with 2 Ba, 2 Mn and 2 V, and corners with 4 V. Through its 11 O, Ba2 shares faces with 4 Ba, edges with 2 Ba, 2 Mn and 3 V, and corners with 2 Ba and 4 V. Through its 6 O, Mn shares edges with 4 Ba and 2 Mn, and corners with 4 V. Through its 4 O, V1 shares edges with 3 Ba, and corners with 4 Ba and 2 Mn. Through its 4 O, V2 shares edges with 2 Ba, and corners with 4 Ba and 2 Mn.", "The relaxed crystal is itself among the listed phases, one from the Materials Project, and the Materials Project or the COD lists a sample in its space group.", "The magnetic order is undecided, since the lowest states are too close to rank with confidence.", "Occupations of the d shells' natural orbitals, out of 1 for each spin, with U = 1.7 eV on Mn and 1 eV on V: Mn, majority 0.99 × 3, 0.98, 0.44 and minority 0.24, 0.15, 0.08, 0.07, 0.04; V1, majority 0.37, 0.35 × 2, 0.31, 0.28 and minority 0.37, 0.35, 0.34, 0.30, 0.27; V2, majority 0.36 × 2, 0.35, 0.30 × 2 and minority 0.36, 0.35, 0.33, 0.30, 0.28.", "The electrons with a U may settle in several states, and this is the lowest that a search found in this cell.", "The band gap is indirect, from the zone-boundary point k = (0, 0, 0.5) to Γ. Both edges of the gap belong to the majority spin. The least direct gap within one spin lies at Γ. Here k is in the reciprocal axes of the conventional cell."]}, "run_times": {"relaxation_and_ground_state": ["The learned potential PET-OMat, first guess at the structure, which DFT may not use (30 atoms): 8 s on 4 vCPUs (Intel Xeon).", "r²SCAN+U single point, 20 runs (spin-polarised): from 11 s (30 atoms, 24 k-points) to 50 s (60 atoms, 24 k-points, light settings) on 16 vCPUs (AMD EPYC), summing to 9.8 min.", "r²SCAN+U single point, 2 runs (30 atoms, 18 k-points, spin-polarised, light settings): 25 to 26 s each on 4 vCPUs (AMD EPYC).", "r²SCAN+U search for the lowest filling of the orbitals, 2 runs (30 atoms, 9 k-points, spin-polarised, light settings): 23 to 24 s each on 4 vCPUs (AMD EPYC).", "r²SCAN+U relaxation (30 atoms, 48 k-points, spin-polarised, 9 steps): 44 s on 16 vCPUs (AMD EPYC).", "r²SCAN+U single point with band energies, 2 runs (30 atoms, 100 k-points, spin-polarised): 39 s (bands at 32 k-points) and 81 s (bands at 112 k-points) on 16 vCPUs (AMD EPYC).", "Together these used 3.5 vCPU-hours."]}}